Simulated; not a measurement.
{"formula": "Na3Cd2OsO6", "space_group": "C2/m", "property": "magnetic ordering temperature, exchange couplings and magnons", "method": {"name": "r²SCAN linear response, with a classical Monte Carlo", "program": "The DFT code and UppASD 6.0.2", "known_error": "On insulators it came within a fifth of the measured ordering temperature for 10 of 16 in our first test, but within a quarter for only 3 of 11 in a second, where it gave 0.5 to 5 times the measured one."}, "notes": ["These values belong to the calculated collinear order, which may well not be the real one, and another order would have others.", "The spins are turned slightly, with all the electrons free to relax, and the energy is mapped on E = −Σ J e·e over pairs of unit vectors, so a positive J favours parallel spins.", "The response is on a k-mesh of 75 points, with 252 empty bands and a smearing of 0.05 eV.", "The model leaves out anisotropy, which can hold a collinear order against a small gain.", "The Curie–Weiss temperature is much rougher than an ordering temperature, and can have the wrong sign where couplings compete.", "A coupling's neighbours are the number of such pairs that an atom of its first site has, on average.", "With the same couplings, quantum spins S would have mean-field and Curie–Weiss temperatures (S + 1)/S times as large as these classical ones.", "The values leave out spin–orbit coupling.", "The remaining notes are on the crystal's structure and ground state.", "With spin–orbit coupling a gap in r²SCAN is usually too narrow, so it needn't be nearer the real one than the gap without.", "The magnetic orders were compared without spin–orbit coupling, which is strong on Os, and can change which is lowest.", "r²SCAN can choose the wrong magnetic order, or give one to a crystal that really has none."], "caution": "Some of these results are doubtful; see the notes after them.", "values": {"neel_temperature_K": null, "mean_field_temperature_K": null, "curie_weiss_temperature_K": -267, "model_keeps_the_order": false, "magnon_bandwidth_meV": null, "mean_spins_with_what_they_induce_μB": {"Os": 2.88}, "chief_couplings": [{"pair": "Os–Os", "distance_Å": 5.67, "neighbours": 4, "spins": "half opposed", "J_meV": -10.5}, {"pair": "Os–Os", "distance_Å": 5.67, "neighbours": 2, "spins": "parallel", "J_meV": -0.6}, {"pair": "Os–Os", "distance_Å": 5.69, "neighbours": 2, "spins": "opposed", "J_meV": -12.0}, {"pair": "Os–Os", "distance_Å": 6.51, "neighbours": 2, "spins": "opposed", "J_meV": -0.8}]}, "structure": {"cell": {"a": 5.689, "b": 9.801, "c": 5.674, "beta": 110.15}, "sites": [["Na", "2a", 0, 0, 0], ["Na", "4g", 0, 0.3332, 0], ["Cd", "4h", 0, 0.1669, 0.5], ["Os", "2d", 0, 0.5, 0.5], ["O", "4i", 0.2816, 0, 0.7071], ["O", "8j", 0.2161, 0.3551, 0.7157]], "relaxed_in": "r²SCAN", "starting_structure": "a calculated one, made by putting other elements into a structure from the Materials Project or the Crystallography Open Database and relaxing it with the learned potential PET-OMat"}, "ground_state": {"method": "r²SCAN", "program": "dft", "energy_above_hull_meV_per_atom": 0, "magnetic_order": "antiferromagnetic"}, "notes_on_the_results": {"notes": ["In this calculation it is an insulator.", "All of one atom's couplings add up to: Os +24.8 meV. In such a sum each counts as positive where it favours this order. The model fades them out between 7 and 14 Å, and each sum is of the faded ones, though the chief couplings are given whole. In the model, parallel spins lie 47 meV per spin above this order, with the structure held.", "Cooled in UppASD, the model ends in a spiral or canted state, 4.8 meV per spin below this order. That gain is 28.0% of the cooled state's energy. In that state the Os–Os pairs at 5.67 Å that are parallel in this order have a mean cosine of −0.32, and the Os–Os pairs at 5.67 Å that are opposed in this order have a mean cosine of −0.46.", "In a classical Monte Carlo (UppASD) the cooled state orders at 53 K, against 133 K in mean field. Since that state isn't the collinear order that was calculated, neither of its temperatures is given as a value. Couplings from small turns may not hold so far from the calculated order, so they suggest only that turning some spins would lower it.", "The remaining notes are on the crystal's structure and ground state.", "A non-collinear magnetic order, of which none was calculated, is likely to be lower.", "Without a U, the gap in r²SCAN of a compound with moments on an open d shell can be several times too narrow."]}, "run_times": {"this_property": ["r²SCAN single point (24 atoms, 60 k-points, spin-polarised, light settings): 10 s on 16 vCPUs (Intel Xeon).", "r²SCAN single point with exchange couplings (24 atoms, 75 k-points, spin-polarised): 8.2 min on 16 vCPUs (Intel Xeon).", "UppASD, classical Heisenberg Monte Carlo temperature scan with the model's ground state (2 spins and 72 couplings per cell, supercells of some thousands of spins): 49 s on 16 vCPUs (AMD EPYC).", "Together these used 2.4 vCPU-hours."]}}